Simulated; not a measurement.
{"material": "amorphous Ge₀.₉Dy₀.₁O₁.₉₅ on 4H-SiC", "family": "amorphous insulators on GaN and silicon carbide", "design": {"channel": "4H-SiC", "host": "Ge", "guest": "Dy", "share": 0.1, "nitrogen": 0}, "what": "one periodic stack of amorphous Ge₀.₉Dy₀.₁O₁.₉₅ and 4H-SiC(0001), with two interfaces", "formula": "Dy4C120Ge32H24O82Si120", "method": "Quenched from the melt with the learned potential PET-MAD, and partly relaxed in r²SCAN (our DFT code) with the channel's inner planes held. The barriers use this stack's line-up, HSE06 edges for the channel, and dielectric-dependent PBE0 edges for the vibrating glass. The channel is two mirrored halves, whose backs are capped with hydrogen and face each other across a gap.", "check_against_measurements": {"summary": "Barriers for holes were compared with 18 photoemission values from three groups, mostly of simple oxides on GaN. A change of insulator within one group's values was 0.63 eV off, against 1.03 eV for predicting no change, but among the metal oxides alone it was hardly better than predicting no change. Barriers for electrons failed the same check (1.6 eV off, no better than no change), and oxynitrides, the interface's own dipole and the other properties are unchecked.", "properties": {"barrier for holes": {"bar": "missed, with an error in a change of 0.63 eV, where 0.5 was allowed and predicting no change gives 1.03", "least_change_taken_as_resolved": "0.65 eV"}}, "failed": {"barrier for electrons": "an error in a change of 1.63 eV, against a bar of 0.50 and 1.60 for predicting no change"}}, "known_limit": "Against 12 measured cases on GaN and SiC, ten of this method's conduction edges were within about 0.8 eV, as often high as low. MgO's was about 3 eV too low, and that of an oxide of Al and Ti 1.5 eV too high. So a change in the barrier for electrons between insulators was no better than predicting none. Where our DFT code holds a lanthanide's 4f shell in the core, it uses pslibrary's PAW files with an added f projector. That projector was set by agreement with VASP, so a repeat in VASP isn't wholly independent.", "caveats": ["The learned potential treated Dy as Y. DFT has Dy with its 4f shell in the core, so the edges leave out any 4f levels.", "By our own rule, a cell is partly crystallised if its cations' strongest Bragg peak is over half a perfect crystal's. Glassy ones have 0.15 to 0.4 of it, and some lie between.", "The hybrid's gaps of these glasses can miss those of real films by about 2 eV either way. Silica's is 9.9 eV against a measured 8.9 (Afanas'ev and Stesmans, 2000), and MgO's barriers on GaN are 2.3 eV for holes and 0.1 for electrons, against a measured 1.2 and 2.8 (Supardan and colleagues, 2019)."], "quench_ps": 13.8, "partly_crystallised": false, "strongest_bragg_peak_of_the_cations": 0.23, "barriers_ev": {"electrons": -0.171, "holes": 3.257}, "r2scan_gap_at_one_k_point_ev": 1.766, "largest_force_left_ev_angstrom": 0.114, "structure_from_learned_potential": {"lattice_angstrom": [[9.228, 5.328, 0.0], [-9.228, 5.328, 0.0], [0.0, 0.0, 46.855]], "sites_fractional": [["Si", 0.0046, 0.5015, 0.5844], ["Si", 0.1724, 0.8361, 0.5847], ["Si", 0.0101, 0.0078, 0.587], ["Si", 0.167, 0.3378, 0.5847], ["Si", 0.3379, 0.6711, 0.5842], ["Si", 0.3381, 0.1734, 0.5846], ["Si", 0.5023, 0.5046, 0.584], ["Si", 0.672, 0.8353, 0.5855], ["Si", 0.5043, 0.0045, 0.5852], ["Si", 0.6743, 0.3446, 0.5867], ["Si", 0.8416, 0.6717, 0.5834], ["Si", 0.8419, 0.1776, 0.5866], ["C", 0.1705, 0.6697, 0.5711], ["C", 0.3375, 0.0048, 0.5714], ["C", 0.1709, 0.1721, 0.5715], ["C", 0.3354, 0.5036, 0.5714], ["C", 0.5061, 0.8378, 0.5714], ["C", 0.5053, 0.3384, 0.5719], ["C", 0.6716, 0.6699, 0.571], ["C", 0.8395, 0.0051, 0.5738], ["C", 0.6708, 0.1734, 0.5734], ["C", 0.8389, 0.504, 0.5709], ["C", 0.0072, 0.8406, 0.5719], ["C", 0.0038, 0.3374, 0.5701], ["Si", 0.1671, 0.6669, 0.5311], ["Si", 0.3339, 0.0008, 0.5313], ["Si", 0.1668, 0.1673, 0.5314], ["Si", 0.3331, 0.5004, 0.5311], ["Si", 0.5012, 0.8342, 0.5313], ["Si", 0.5011, 0.334, 0.5315], ["Si", 0.6673, 0.6672, 0.531], ["Si", 0.8347, 0.0011, 0.5323], ["Si", 0.6674, 0.1682, 0.5321], ["Si", 0.8339, 0.5, 0.5311], ["Si", 0.0015, 0.8351, 0.5314], ["Si", 0.0004, 0.3338, 0.5309], ["C", 0.1667, 0.5, 0.5178], ["C", 0.3333, 0.8333, 0.5178], ["C", 0.1667, 1.0, 0.5178], ["C", 0.3333, 0.3333, 0.5178], ["C", 0.5, 0.6667, 0.5178], ["C", 0.5, 0.1667, 0.5178], ["C", 0.6667, 0.5, 0.5178], ["C", 0.8333, 0.8333, 0.5178], ["C", 0.6667, 1.0, 0.5178], ["C", 0.8333, 0.3333, 0.5178], ["C", 0.0, 0.6667, 0.5178], ["C", 0.0, 0.1667, 0.5178], ["Si", 0.1667, 0.5, 0.4774], ["Si", 0.3333, 0.8333, 0.4774], ["Si", 0.1667, 1.0, 0.4774], ["Si", 0.3333, 0.3333, 0.4774], ["Si", 0.5, 0.6667, 0.4774], ["Si", 0.5, 0.1667, 0.4774], ["Si", 0.6667, 0.5, 0.4774], ["Si", 0.8333, 0.8333, 0.4774], ["Si", 0.6667, 1.0, 0.4774], ["Si", 0.8333, 0.3333, 0.4774], ["Si", 0.0, 0.6667, 0.4774], ["Si", 0.0, 0.1667, 0.4774], ["C", 0.1667, 0.6667, 0.4639], ["C", 0.3333, 0.0, 0.4639], ["C", 0.1667, 0.1667, 0.4639], ["C", 0.3333, 0.5, 0.4639], ["C", 0.5, 0.8333, 0.4639], ["C", 0.5, 0.3333, 0.4639], ["C", 0.6667, 0.6667, 0.4639], ["C", 0.8333, 0.0, 0.4639], ["C", 0.6667, 0.1667, 0.4639], ["C", 0.8333, 0.5, 0.4639], ["C", 0.0, 0.8333, 0.4639], ["C", 0.0, 0.3333, 0.4639], ["Si", 0.1667, 0.6667, 0.4236], ["Si", 0.3333, 0.0, 0.4236], ["Si", 0.1667, 0.1667, 0.4236], ["Si", 0.3333, 0.5, 0.4236], ["Si", 0.5, 0.8333, 0.4236], ["Si", 0.5, 0.3333, 0.4236], ["Si", 0.6667, 0.6667, 0.4236], ["Si", 0.8333, 0.0, 0.4236], ["Si", 0.6667, 0.1667, 0.4236], ["Si", 0.8333, 0.5, 0.4236], ["Si", 0.0, 0.8333, 0.4236], ["Si", 0.0, 0.3333, 0.4236], ["C", 1.0, 0.5, 0.4103], ["C", 0.1667, 0.8333, 0.4103], ["C", 0.0, 0.0, 0.4103], ["C", 0.1667, 0.3333, 0.4103], ["C", 0.3333, 0.6667, 0.4103], ["C", 0.3333, 0.1667, 0.4103], ["C", 0.5, 0.5, 0.4103], ["C", 0.6667, 0.8333, 0.4103], ["C", 0.5, 1.0, 0.4103], ["C", 0.6667, 0.3333, 0.4103], ["C", 0.8333, 0.6667, 0.4103], ["C", 0.8333, 0.1667, 0.4103], ["Si", 1.0, 0.5, 0.3699], ["Si", 0.1667, 0.8333, 0.3699], ["Si", 0.0, 0.0, 0.3699], ["Si", 0.1667, 0.3333, 0.3699], ["Si", 0.3333, 0.6667, 0.3699], ["Si", 0.3333, 0.1667, 0.3699], ["Si", 0.5, 0.5, 0.3699], ["Si", 0.6667, 0.8333, 0.3699], ["Si", 0.5, 1.0, 0.3699], ["Si", 0.6667, 0.3333, 0.3699], ["Si", 0.8333, 0.6667, 0.3699], ["Si", 0.8333, 0.1667, 0.3699], ["C", 0.1667, 0.6667, 0.3565], ["C", 0.3333, 0.0, 0.3565], ["C", 0.1667, 0.1667, 0.3565], ["C", 0.3333, 0.5, 0.3565], ["C", 0.5, 0.8333, 0.3565], ["C", 0.5, 0.3333, 0.3565], ["C", 0.6667, 0.6667, 0.3565], ["C", 0.8333, 0.0, 0.3565], ["C", 0.6667, 0.1667, 0.3565], ["C", 0.8333, 0.5, 0.3565], ["C", 0.0, 0.8333, 0.3565], ["C", 0.0, 0.3333, 0.3565], ["H", 0.1667, 0.6667, 0.3336], ["H", 0.3333, 0.0, 0.3336], ["H", 0.1667, 0.1667, 0.3336], ["H", 0.3333, 0.5, 0.3336], ["H", 0.5, 0.8333, 0.3336], ["H", 0.5, 0.3333, 0.3336], ["H", 0.6667, 0.6667, 0.3336], ["H", 0.8333, 0.0, 0.3336], ["H", 0.6667, 0.1667, 0.3336], ["H", 0.8333, 0.5, 0.3336], ["H", 0.0, 0.8333, 0.3336], ["H", 0.0, 0.3333, 0.3336], ["Si", 0.9935, 0.501, 0.9989], ["Si", 0.1593, 0.8331, 0.0004], ["Si", 0.9973, 0.0009, 0.0013], ["Si", 0.1681, 0.3373, 0.0], ["Si", 0.33, 0.6666, 1.0], ["Si", 0.3272, 0.1631, 0.9973], ["Si", 0.4971, 0.5012, 0.9999], ["Si", 0.663, 0.8325, 0.0028], ["Si", 0.4944, 0.9987, 0.0003], ["Si", 0.6644, 0.3375, 1.0], ["Si", 0.8336, 0.6709, 0.0016], ["Si", 0.8322, 0.1671, 0.0001], ["C", 0.1627, 0.6662, 0.0125], ["C", 0.3279, 0.9998, 0.0134], ["C", 0.1647, 0.1689, 0.0129], ["C", 0.3322, 0.5022, 0.0139], ["C", 0.4953, 0.8323, 0.0141], ["C", 0.4946, 0.3319, 0.0121], ["C", 0.6641, 0.6648, 0.0142], ["C", 0.8313, 0.0013, 0.0142], ["C", 0.665, 0.1685, 0.0126], ["C", 0.8311, 0.502, 0.014], ["C", 0.9974, 0.836, 0.0149], ["C", 0.9993, 0.3361, 0.0125], ["Si", 0.166, 0.6665, 0.0533], ["Si", 0.3322, 0.0003, 0.0534], ["Si", 0.1669, 0.1672, 0.0534], ["Si", 0.3332, 0.5004, 0.0539], ["Si", 0.4985, 0.8328, 0.054], ["Si", 0.4986, 0.3325, 0.053], ["Si", 0.666, 0.6656, 0.0541], ["Si", 0.8333, 0.0006, 0.0542], ["Si", 0.6664, 0.1671, 0.0533], ["Si", 0.8331, 0.5002, 0.0539], ["Si", 0.9999, 0.834, 0.0544], ["Si", 0.0001, 0.3341, 0.0533], ["C", 0.1667, 0.5, 0.0671], ["C", 0.3333, 0.8333, 0.0671], ["C", 0.1667, 1.0, 0.0671], ["C", 0.3333, 0.3333, 0.0671], ["C", 0.5, 0.6667, 0.0671], ["C", 0.5, 0.1667, 0.0671], ["C", 0.6667, 0.5, 0.0671], ["C", 0.8333, 0.8333, 0.0671], ["C", 0.6667, 1.0, 0.0671], ["C", 0.8333, 0.3333, 0.0671], ["C", 0.0, 0.6667, 0.0671], ["C", 0.0, 0.1667, 0.0671], ["Si", 0.1667, 0.5, 0.1075], ["Si", 0.3333, 0.8333, 0.1075], ["Si", 0.1667, 1.0, 0.1075], ["Si", 0.3333, 0.3333, 0.1075], ["Si", 0.5, 0.6667, 0.1075], ["Si", 0.5, 0.1667, 0.1075], ["Si", 0.6667, 0.5, 0.1075], ["Si", 0.8333, 0.8333, 0.1075], ["Si", 0.6667, 1.0, 0.1075], ["Si", 0.8333, 0.3333, 0.1075], ["Si", 0.0, 0.6667, 0.1075], ["Si", 0.0, 0.1667, 0.1075], ["C", 0.1667, 0.6667, 0.1209], ["C", 0.3333, 0.0, 0.1209], ["C", 0.1667, 0.1667, 0.1209], ["C", 0.3333, 0.5, 0.1209], ["C", 0.5, 0.8333, 0.1209], ["C", 0.5, 0.3333, 0.1209], ["C", 0.6667, 0.6667, 0.1209], ["C", 0.8333, 0.0, 0.1209], ["C", 0.6667, 0.1667, 0.1209], ["C", 0.8333, 0.5, 0.1209], ["C", 0.0, 0.8333, 0.1209], ["C", 0.0, 0.3333, 0.1209], ["Si", 0.1667, 0.6667, 0.1612], ["Si", 0.3333, 0.0, 0.1612], ["Si", 0.1667, 0.1667, 0.1612], ["Si", 0.3333, 0.5, 0.1612], ["Si", 0.5, 0.8333, 0.1612], ["Si", 0.5, 0.3333, 0.1612], ["Si", 0.6667, 0.6667, 0.1612], ["Si", 0.8333, 0.0, 0.1612], ["Si", 0.6667, 0.1667, 0.1612], ["Si", 0.8333, 0.5, 0.1612], ["Si", 0.0, 0.8333, 0.1612], ["Si", 0.0, 0.3333, 0.1612], ["C", 1.0, 0.5, 0.1745], ["C", 0.1667, 0.8333, 0.1745], ["C", 0.0, 0.0, 0.1745], ["C", 0.1667, 0.3333, 0.1745], ["C", 0.3333, 0.6667, 0.1745], ["C", 0.3333, 0.1667, 0.1745], ["C", 0.5, 0.5, 0.1745], ["C", 0.6667, 0.8333, 0.1745], ["C", 0.5, 1.0, 0.1745], ["C", 0.6667, 0.3333, 0.1745], ["C", 0.8333, 0.6667, 0.1745], ["C", 0.8333, 0.1667, 0.1745], ["Si", 1.0, 0.5, 0.2149], ["Si", 0.1667, 0.8333, 0.2149], ["Si", 0.0, 0.0, 0.2149], ["Si", 0.1667, 0.3333, 0.2149], ["Si", 0.3333, 0.6667, 0.2149], ["Si", 0.3333, 0.1667, 0.2149], ["Si", 0.5, 0.5, 0.2149], ["Si", 0.6667, 0.8333, 0.2149], ["Si", 0.5, 1.0, 0.2149], ["Si", 0.6667, 0.3333, 0.2149], ["Si", 0.8333, 0.6667, 0.2149], ["Si", 0.8333, 0.1667, 0.2149], ["C", 0.1667, 0.6667, 0.2284], ["C", 0.3333, 0.0, 0.2284], ["C", 0.1667, 0.1667, 0.2284], ["C", 0.3333, 0.5, 0.2284], ["C", 0.5, 0.8333, 0.2284], ["C", 0.5, 0.3333, 0.2284], ["C", 0.6667, 0.6667, 0.2284], ["C", 0.8333, 0.0, 0.2284], ["C", 0.6667, 0.1667, 0.2284], ["C", 0.8333, 0.5, 0.2284], ["C", 0.0, 0.8333, 0.2284], ["C", 0.0, 0.3333, 0.2284], ["H", 0.1667, 0.6667, 0.2512], ["H", 0.3333, 0.0, 0.2512], ["H", 0.1667, 0.1667, 0.2512], ["H", 0.3333, 0.5, 0.2512], ["H", 0.5, 0.8333, 0.2512], ["H", 0.5, 0.3333, 0.2512], ["H", 0.6667, 0.6667, 0.2512], ["H", 0.8333, 0.0, 0.2512], ["H", 0.6667, 0.1667, 0.2512], ["H", 0.8333, 0.5, 0.2512], ["H", 0.0, 0.8333, 0.2512], ["H", 0.0, 0.3333, 0.2512], ["O", 0.164, 0.5057, 0.6638], ["O", 0.4902, 0.9895, 0.6201], ["O", 0.08, 0.1146, 0.8056], ["Ge", 0.9031, 0.3504, 0.8022], ["O", 0.2628, 0.7552, 0.7834], ["Ge", 0.3684, 0.4176, 0.8784], ["O", 0.9738, 0.0437, 0.7098], ["O", 0.5541, 0.4716, 0.8868], ["Ge", 0.745, 0.5518, 0.8826], ["O", 0.3618, 0.6225, 0.7186], ["O", 0.5018, 0.6939, 0.9201], ["O", 0.9337, 0.0479, 0.8528], ["Ge", 0.4853, 0.7438, 0.8839], ["O", 0.8495, 0.1673, 0.9655], ["Ge", 0.021, 0.3575, 0.6397], ["O", 0.9749, 0.4977, 0.9638], ["Ge", 0.6837, 0.2636, 0.8503], ["O", 0.1106, 0.9384, 0.9202], ["Ge", 0.2976, 0.8429, 0.8531], ["O", 0.5322, 0.4906, 0.7699], ["Ge", 0.2433, 0.0254, 0.749], ["O", 0.8816, 0.2477, 0.7716], ["O", 0.3656, 0.8155, 0.8858], ["O", 0.3445, 0.684, 0.6194], ["O", 0.0043, 0.4943, 0.6193], ["O", 0.3217, 0.6517, 0.9642], ["O", 0.7039, 0.7946, 0.717], ["Ge", 0.5345, 0.6554, 0.7033], ["O", 0.969, 0.5288, 0.7916], ["O", 0.4972, 0.5117, 0.6188], ["O", 0.4589, 0.1022, 0.9067], ["O", 0.7964, 0.3091, 0.9194], ["O", 0.8464, 0.6825, 0.9666], ["O", 0.2821, 0.4236, 0.9141], ["Ge", 0.1935, 0.1139, 0.6431], ["Ge", 0.4113, 0.9282, 0.7908], ["Ge", 0.969, 0.8356, 0.9448], ["O", 0.0475, 0.823, 0.8068], ["O", 0.4889, 0.5095, 0.9646], ["O", 0.6651, 0.8598, 0.8753], ["Ge", 0.6232, 0.4693, 0.7419], ["O", 0.8347, 0.3781, 0.7129], ["Ge", 0.031, 0.0621, 0.77], ["O", 0.9671, 0.7697, 0.6971], ["O", 0.574, 0.2844, 0.7399], ["O", 0.5033, 0.6917, 0.6688], ["Ge", 0.3846, 0.1372, 0.8782], ["Ge", 0.8928, 0.8544, 0.7156], ["O", 0.3089, 0.1493, 0.9627], ["Ge", 0.1487, 0.3012, 0.8194], ["O", 0.5406, 0.1619, 0.6853], ["Ge", 0.9145, 0.5734, 0.7052], ["O", 0.0412, 0.9133, 0.752], ["O", 0.8964, 0.5258, 0.668], ["Ge", 0.3662, 0.0091, 0.6855], ["Dy", 0.1587, 0.1691, 0.9316], ["O", 0.4815, 0.9883, 0.9665], ["O", 0.8627, 0.2072, 0.6202], ["Ge", 0.6629, 0.232, 0.7144], ["Ge", 0.786, 0.5326, 0.6422], ["O", 0.0933, 0.615, 0.7157], ["Ge", 0.1833, 0.534, 0.6999], ["Ge", 0.7416, 0.0765, 0.7608], ["O", 0.3598, 0.8514, 0.6718], ["Ge", 0.8069, 0.0467, 0.8743], ["O", 0.2096, 0.1769, 0.752], ["Ge", 0.3487, 0.5186, 0.9465], ["O", 0.6477, 0.9819, 0.9237], ["O", 0.8391, 0.7139, 0.8656], ["O", 0.8559, 0.6771, 0.6179], ["O", 0.1352, 0.8254, 0.9657], ["O", 0.681, 0.0854, 0.7269], ["O", 0.0, 0.3225, 0.8295], ["O", 0.3398, 0.1851, 0.6196], ["O", 0.7082, 0.1338, 0.8683], ["O", 0.3117, 0.9733, 0.7215], ["Dy", 0.323, 0.4315, 0.7518], ["O", 0.3946, 0.5875, 0.8644], ["O", 0.1899, 0.3511, 0.9646], ["O", 0.8294, 0.5757, 0.9172], ["O", 0.8458, 0.9879, 0.7633], ["O", 0.8269, 0.8331, 0.922], ["O", 0.1378, 0.3571, 0.7162], ["O", 0.9386, 0.2385, 0.6702], ["O", 0.5019, 0.2211, 0.85], ["O", 0.6705, 0.358, 0.9653], ["O", 0.198, 0.2322, 0.6696], ["O", 0.7244, 0.2722, 0.8142], ["O", 0.6855, 0.3731, 0.6216], ["O", 0.4367, 0.9325, 0.8284], ["Ge", 0.3401, 0.8326, 0.6348], ["Ge", 0.6744, 0.8352, 0.9329], ["O", 0.51, 0.4858, 0.7141], ["O", 0.8037, 0.5944, 0.7336], ["O", 0.0347, 0.0178, 0.6222], ["O", 0.2633, 0.3204, 0.8473], ["O", 0.2157, 0.41, 0.79], ["Ge", 0.5933, 0.6609, 0.641], ["Dy", 0.3261, 0.9356, 0.9347], ["Dy", 0.0049, 0.8971, 0.846], ["O", 0.9965, 0.9949, 0.9659], ["O", 0.9169, 0.1335, 0.907], ["O", 0.1873, 0.8326, 0.6197], ["O", 0.151, 0.6854, 0.8404], ["O", 0.3478, 0.045, 0.7793], ["O", 0.789, 0.4333, 0.8652], ["Ge", 0.8194, 0.4497, 0.9423], ["O", 0.6869, 0.5974, 0.6622], ["O", 0.6715, 0.8201, 0.6206], ["O", 0.5834, 0.9673, 0.7803], ["O", 0.2389, 0.9676, 0.8631], ["Ge", 0.0542, 0.2094, 0.6911], ["Ge", 0.1013, 0.6968, 0.8039], ["Ge", 0.7958, 0.1554, 0.9301], ["O", 0.1555, 0.3372, 0.6195], ["O", 0.6584, 0.824, 0.9689], ["O", 0.2261, 0.0054, 0.6664], ["O", 0.2973, 0.226, 0.8921]]}, "structure_after_r2scan": {"lattice_angstrom": [[9.228, 5.328, 0.0], [-9.228, 5.328, 0.0], [0.0, 0.0, 46.855]], "sites_fractional": [["Si", 0.0011, 0.4977, 0.5843], ["Si", 0.1695, 0.8323, 0.5843], ["Si", 0.0072, 0.003, 0.5866], ["Si", 0.1639, 0.3334, 0.5845], ["Si", 0.3348, 0.6666, 0.5834], ["Si", 0.3352, 0.1691, 0.5844], ["Si", 0.4993, 0.4998, 0.5833], ["Si", 0.6683, 0.8317, 0.5851], ["Si", 0.5009, 0.0002, 0.585], ["Si", 0.6702, 0.3404, 0.5861], ["Si", 0.839, 0.6678, 0.5835], ["Si", 0.8375, 0.1727, 0.5856], ["C", 0.1674, 0.6658, 0.5709], ["C", 0.3349, 0.0016, 0.5714], ["C", 0.1684, 0.1684, 0.5715], ["C", 0.3327, 0.4995, 0.5712], ["C", 0.5034, 0.8345, 0.5712], ["C", 0.502, 0.3343, 0.5716], ["C", 0.6694, 0.6667, 0.5712], ["C", 0.8365, 0.0011, 0.5737], ["C", 0.6672, 0.1695, 0.5731], ["C", 0.8361, 0.5007, 0.5709], ["C", 0.0041, 0.8364, 0.5719], ["C", 0.0011, 0.3341, 0.5699], ["Si", 0.1664, 0.6661, 0.5309], ["Si", 0.3335, 0.0003, 0.5312], ["Si", 0.1664, 0.1667, 0.5313], ["Si", 0.3326, 0.4997, 0.5309], ["Si", 0.5008, 0.8337, 0.5311], ["Si", 0.5005, 0.3331, 0.5312], ["Si", 0.6671, 0.6667, 0.531], ["Si", 0.8342, 0.0002, 0.5321], ["Si", 0.6665, 0.1674, 0.5319], ["Si", 0.8336, 0.4995, 0.531], ["Si", 0.001, 0.8343, 0.5313], ["Si", 0.0001, 0.3335, 0.5307], ["C", 0.1667, 0.5, 0.5178], ["C", 0.3333, 0.8333, 0.5178], ["C", 0.1667, 1.0, 0.5178], ["C", 0.3333, 0.3333, 0.5178], ["C", 0.5, 0.6667, 0.5178], ["C", 0.5, 0.1667, 0.5178], ["C", 0.6667, 0.5, 0.5178], ["C", 0.8333, 0.8333, 0.5178], ["C", 0.6667, 1.0, 0.5178], ["C", 0.8333, 0.3333, 0.5178], ["C", 0.0, 0.6667, 0.5178], ["C", 0.0, 0.1667, 0.5178], ["Si", 0.1667, 0.5, 0.4774], ["Si", 0.3333, 0.8333, 0.4774], ["Si", 0.1667, 1.0, 0.4774], ["Si", 0.3333, 0.3333, 0.4774], ["Si", 0.5, 0.6667, 0.4774], ["Si", 0.5, 0.1667, 0.4774], ["Si", 0.6667, 0.5, 0.4774], ["Si", 0.8333, 0.8333, 0.4774], ["Si", 0.6667, 1.0, 0.4774], ["Si", 0.8333, 0.3333, 0.4774], ["Si", 0.0, 0.6667, 0.4774], ["Si", 0.0, 0.1667, 0.4774], ["C", 0.1667, 0.6667, 0.4639], ["C", 0.3333, 0.0, 0.4639], ["C", 0.1667, 0.1667, 0.4639], ["C", 0.3333, 0.5, 0.4639], ["C", 0.5, 0.8333, 0.4639], ["C", 0.5, 0.3333, 0.4639], ["C", 0.6667, 0.6667, 0.4639], ["C", 0.8333, 0.0, 0.4639], ["C", 0.6667, 0.1667, 0.4639], ["C", 0.8333, 0.5, 0.4639], ["C", 0.0, 0.8333, 0.4639], ["C", 0.0, 0.3333, 0.4639], ["Si", 0.1667, 0.6667, 0.4236], ["Si", 0.3333, 0.0, 0.4236], ["Si", 0.1667, 0.1667, 0.4236], ["Si", 0.3333, 0.5, 0.4236], ["Si", 0.5, 0.8333, 0.4236], ["Si", 0.5, 0.3333, 0.4236], ["Si", 0.6667, 0.6667, 0.4236], ["Si", 0.8333, 0.0, 0.4236], ["Si", 0.6667, 0.1667, 0.4236], ["Si", 0.8333, 0.5, 0.4236], ["Si", 0.0, 0.8333, 0.4236], ["Si", 0.0, 0.3333, 0.4236], ["C", 1.0, 0.5, 0.4103], ["C", 0.1667, 0.8333, 0.4103], ["C", 0.0, 0.0, 0.4103], ["C", 0.1667, 0.3333, 0.4103], ["C", 0.3333, 0.6667, 0.4103], ["C", 0.3333, 0.1667, 0.4103], ["C", 0.5, 0.5, 0.4103], ["C", 0.6667, 0.8333, 0.4103], ["C", 0.5, 1.0, 0.4103], ["C", 0.6667, 0.3333, 0.4103], ["C", 0.8333, 0.6667, 0.4103], ["C", 0.8333, 0.1667, 0.4103], ["Si", 1.0, 0.5, 0.3699], ["Si", 0.1667, 0.8333, 0.3699], ["Si", 0.0, 0.0, 0.3699], ["Si", 0.1667, 0.3333, 0.3699], ["Si", 0.3333, 0.6667, 0.3699], ["Si", 0.3333, 0.1667, 0.3699], ["Si", 0.5, 0.5, 0.3699], ["Si", 0.6667, 0.8333, 0.3699], ["Si", 0.5, 1.0, 0.3699], ["Si", 0.6667, 0.3333, 0.3699], ["Si", 0.8333, 0.6667, 0.3699], ["Si", 0.8333, 0.1667, 0.3699], ["C", 0.1667, 0.6667, 0.3565], ["C", 0.3333, 0.0, 0.3565], ["C", 0.1667, 0.1667, 0.3565], ["C", 0.3333, 0.5, 0.3565], ["C", 0.5, 0.8333, 0.3565], ["C", 0.5, 0.3333, 0.3565], ["C", 0.6667, 0.6667, 0.3565], ["C", 0.8333, 0.0, 0.3565], ["C", 0.6667, 0.1667, 0.3565], ["C", 0.8333, 0.5, 0.3565], ["C", 0.0, 0.8333, 0.3565], ["C", 0.0, 0.3333, 0.3565], ["H", 0.1667, 0.6667, 0.3336], ["H", 0.3333, 0.0, 0.3336], ["H", 0.1667, 0.1667, 0.3336], ["H", 0.3333, 0.5, 0.3336], ["H", 0.5, 0.8333, 0.3336], ["H", 0.5, 0.3333, 0.3336], ["H", 0.6667, 0.6667, 0.3336], ["H", 0.8333, 0.0, 0.3336], ["H", 0.6667, 0.1667, 0.3336], ["H", 0.8333, 0.5, 0.3336], ["H", 0.0, 0.8333, 0.3336], ["H", 0.0, 0.3333, 0.3336], ["Si", 0.9932, 0.4974, 0.9988], ["Si", 0.1587, 0.8293, 0.0005], ["Si", 0.997, 0.9987, 0.0014], ["Si", 0.168, 0.3347, 0.9998], ["Si", 0.3309, 0.6632, 0.9995], ["Si", 0.328, 0.1617, 0.9977], ["Si", 0.4979, 0.4987, 0.0], ["Si", 0.6634, 0.83, 0.0028], ["Si", 0.4993, 0.9984, 0.0005], ["Si", 0.6646, 0.3348, 0.0003], ["Si", 0.8334, 0.6682, 0.0014], ["Si", 0.8322, 0.1643, 0.0005], ["C", 0.1632, 0.6634, 0.012], ["C", 0.3294, 0.9973, 0.0128], ["C", 0.1649, 0.1666, 0.0127], ["C", 0.3324, 0.4994, 0.0137], ["C", 0.4958, 0.83, 0.0139], ["C", 0.4951, 0.3297, 0.0123], ["C", 0.6646, 0.6629, 0.0141], ["C", 0.8311, 0.9987, 0.0142], ["C", 0.6668, 0.1677, 0.0131], ["C", 0.8314, 0.5, 0.0138], ["C", 0.9976, 0.8338, 0.0148], ["C", 0.9997, 0.3336, 0.0124], ["Si", 0.1661, 0.6659, 0.0532], ["Si", 0.3323, 0.9997, 0.0533], ["Si", 0.1668, 0.1668, 0.0534], ["Si", 0.3332, 0.5, 0.0538], ["Si", 0.4984, 0.8322, 0.0539], ["Si", 0.4986, 0.3322, 0.0532], ["Si", 0.6661, 0.6652, 0.0541], ["Si", 0.8332, 0.0, 0.0542], ["Si", 0.6669, 0.167, 0.0536], ["Si", 0.8332, 0.5, 0.0538], ["Si", 0.9997, 0.8336, 0.0544], ["Si", 0.0002, 0.3338, 0.0533], ["C", 0.1667, 0.5, 0.0671], ["C", 0.3333, 0.8333, 0.0671], ["C", 0.1667, 1.0, 0.0671], ["C", 0.3333, 0.3333, 0.0671], ["C", 0.5, 0.6667, 0.0671], ["C", 0.5, 0.1667, 0.0671], ["C", 0.6667, 0.5, 0.0671], ["C", 0.8333, 0.8333, 0.0671], ["C", 0.6667, 1.0, 0.0671], ["C", 0.8333, 0.3333, 0.0671], ["C", 0.0, 0.6667, 0.0671], ["C", 0.0, 0.1667, 0.0671], ["Si", 0.1667, 0.5, 0.1075], ["Si", 0.3333, 0.8333, 0.1075], ["Si", 0.1667, 1.0, 0.1075], ["Si", 0.3333, 0.3333, 0.1075], ["Si", 0.5, 0.6667, 0.1075], ["Si", 0.5, 0.1667, 0.1075], ["Si", 0.6667, 0.5, 0.1075], ["Si", 0.8333, 0.8333, 0.1075], ["Si", 0.6667, 1.0, 0.1075], ["Si", 0.8333, 0.3333, 0.1075], ["Si", 0.0, 0.6667, 0.1075], ["Si", 0.0, 0.1667, 0.1075], ["C", 0.1667, 0.6667, 0.1209], ["C", 0.3333, 0.0, 0.1209], ["C", 0.1667, 0.1667, 0.1209], ["C", 0.3333, 0.5, 0.1209], ["C", 0.5, 0.8333, 0.1209], ["C", 0.5, 0.3333, 0.1209], ["C", 0.6667, 0.6667, 0.1209], ["C", 0.8333, 0.0, 0.1209], ["C", 0.6667, 0.1667, 0.1209], ["C", 0.8333, 0.5, 0.1209], ["C", 0.0, 0.8333, 0.1209], ["C", 0.0, 0.3333, 0.1209], ["Si", 0.1667, 0.6667, 0.1612], ["Si", 0.3333, 0.0, 0.1612], ["Si", 0.1667, 0.1667, 0.1612], ["Si", 0.3333, 0.5, 0.1612], ["Si", 0.5, 0.8333, 0.1612], ["Si", 0.5, 0.3333, 0.1612], ["Si", 0.6667, 0.6667, 0.1612], ["Si", 0.8333, 0.0, 0.1612], ["Si", 0.6667, 0.1667, 0.1612], ["Si", 0.8333, 0.5, 0.1612], ["Si", 0.0, 0.8333, 0.1612], ["Si", 0.0, 0.3333, 0.1612], ["C", 1.0, 0.5, 0.1745], ["C", 0.1667, 0.8333, 0.1745], ["C", 0.0, 0.0, 0.1745], ["C", 0.1667, 0.3333, 0.1745], ["C", 0.3333, 0.6667, 0.1745], ["C", 0.3333, 0.1667, 0.1745], ["C", 0.5, 0.5, 0.1745], ["C", 0.6667, 0.8333, 0.1745], ["C", 0.5, 1.0, 0.1745], ["C", 0.6667, 0.3333, 0.1745], ["C", 0.8333, 0.6667, 0.1745], ["C", 0.8333, 0.1667, 0.1745], ["Si", 1.0, 0.5, 0.2149], ["Si", 0.1667, 0.8333, 0.2149], ["Si", 0.0, 0.0, 0.2149], ["Si", 0.1667, 0.3333, 0.2149], ["Si", 0.3333, 0.6667, 0.2149], ["Si", 0.3333, 0.1667, 0.2149], ["Si", 0.5, 0.5, 0.2149], ["Si", 0.6667, 0.8333, 0.2149], ["Si", 0.5, 1.0, 0.2149], ["Si", 0.6667, 0.3333, 0.2149], ["Si", 0.8333, 0.6667, 0.2149], ["Si", 0.8333, 0.1667, 0.2149], ["C", 0.1667, 0.6667, 0.2284], ["C", 0.3333, 0.0, 0.2284], ["C", 0.1667, 0.1667, 0.2284], ["C", 0.3333, 0.5, 0.2284], ["C", 0.5, 0.8333, 0.2284], ["C", 0.5, 0.3333, 0.2284], ["C", 0.6667, 0.6667, 0.2284], ["C", 0.8333, 0.0, 0.2284], ["C", 0.6667, 0.1667, 0.2284], ["C", 0.8333, 0.5, 0.2284], ["C", 0.0, 0.8333, 0.2284], ["C", 0.0, 0.3333, 0.2284], ["H", 0.1667, 0.6667, 0.2512], ["H", 0.3333, 0.0, 0.2512], ["H", 0.1667, 0.1667, 0.2512], ["H", 0.3333, 0.5, 0.2512], ["H", 0.5, 0.8333, 0.2512], ["H", 0.5, 0.3333, 0.2512], ["H", 0.6667, 0.6667, 0.2512], ["H", 0.8333, 0.0, 0.2512], ["H", 0.6667, 0.1667, 0.2512], ["H", 0.8333, 0.5, 0.2512], ["H", 0.0, 0.8333, 0.2512], ["H", 0.0, 0.3333, 0.2512], ["O", 0.1466, 0.4855, 0.6638], ["O", 0.4848, 0.9814, 0.62], ["O", 0.0743, 0.0755, 0.8077], ["Ge", 0.9033, 0.3218, 0.8027], ["O", 0.2699, 0.7343, 0.784], ["Ge", 0.3711, 0.3992, 0.8783], ["O", 0.9366, 0.0027, 0.7025], ["O", 0.5509, 0.4366, 0.8865], ["Ge", 0.7415, 0.5265, 0.8825], ["O", 0.3341, 0.5843, 0.718], ["O", 0.5105, 0.6776, 0.9196], ["O", 0.9543, 0.0396, 0.8568], ["Ge", 0.4978, 0.7292, 0.8832], ["O", 0.8504, 0.162, 0.9658], ["Ge", 0.0089, 0.344, 0.6385], ["O", 0.9739, 0.4908, 0.9635], ["Ge", 0.6811, 0.2415, 0.8499], ["O", 0.1117, 0.9389, 0.92], ["Ge", 0.3058, 0.8208, 0.8536], ["O", 0.5057, 0.4557, 0.7669], ["Ge", 0.266, 0.0109, 0.7512], ["O", 0.8782, 0.2154, 0.7725], ["O", 0.377, 0.7965, 0.8854], ["O", 0.3397, 0.6752, 0.6188], ["O", 0.9965, 0.4862, 0.6193], ["O", 0.3246, 0.6454, 0.9637], ["O", 0.6656, 0.7573, 0.7139], ["Ge", 0.4975, 0.6105, 0.7007], ["O", 0.9857, 0.501, 0.7915], ["O", 0.4941, 0.5016, 0.6182], ["O", 0.4673, 0.0888, 0.9046], ["O", 0.7882, 0.2932, 0.92], ["O", 0.8473, 0.6793, 0.9663], ["O", 0.2877, 0.4109, 0.9138], ["Ge", 0.1902, 0.0993, 0.6427], ["Ge", 0.4256, 0.9021, 0.7917], ["Ge", 0.9745, 0.8339, 0.9456], ["O", 0.0462, 0.7865, 0.8111], ["O", 0.4902, 0.5025, 0.9647], ["O", 0.6769, 0.8471, 0.8741], ["Ge", 0.5922, 0.4286, 0.7391], ["O", 0.8235, 0.3467, 0.7145], ["Ge", 0.0403, 0.0215, 0.7717], ["O", 0.9498, 0.7425, 0.6982], ["O", 0.5484, 0.246, 0.7372], ["O", 0.47, 0.6571, 0.6671], ["Ge", 0.383, 0.1183, 0.8771], ["Ge", 0.8447, 0.8157, 0.7049], ["O", 0.3114, 0.1458, 0.9625], ["Ge", 0.1348, 0.2604, 0.8214], ["O", 0.544, 0.13, 0.6843], ["Ge", 0.8905, 0.5387, 0.706], ["O", 0.0789, 0.8889, 0.7588], ["O", 0.8609, 0.4919, 0.6691], ["Ge", 0.3629, 0.9892, 0.6855], ["Dy", 0.1474, 0.1642, 0.9304], ["O", 0.5015, 0.9973, 0.9665], ["O", 0.8531, 0.1982, 0.6194], ["Ge", 0.654, 0.1972, 0.7149], ["Ge", 0.7738, 0.5249, 0.6419], ["O", 0.0712, 0.5863, 0.7157], ["Ge", 0.1556, 0.4996, 0.7001], ["Ge", 0.7476, 0.0424, 0.7613], ["O", 0.3479, 0.8304, 0.6708], ["Ge", 0.8159, 0.0351, 0.8754], ["O", 0.2146, 0.1529, 0.7528], ["Ge", 0.3504, 0.5107, 0.9464], ["O", 0.6516, 0.9673, 0.9224], ["O", 0.8306, 0.6881, 0.8653], ["O", 0.8546, 0.6709, 0.6183], ["O", 0.1346, 0.8225, 0.9656], ["O", 0.6746, 0.0541, 0.7288], ["O", 0.9869, 0.2833, 0.8311], ["O", 0.3367, 0.1777, 0.6195], ["O", 0.7132, 0.1151, 0.867], ["O", 0.316, 0.9519, 0.7215], ["Dy", 0.2934, 0.3954, 0.7521], ["O", 0.413, 0.5719, 0.8637], ["O", 0.1903, 0.3458, 0.9641], ["O", 0.8261, 0.559, 0.9169], ["O", 0.8622, 0.9635, 0.7602], ["O", 0.8327, 0.8268, 0.922], ["O", 0.1103, 0.3205, 0.7157], ["O", 0.9219, 0.223, 0.669], ["O", 0.4981, 0.1961, 0.8482], ["O", 0.6675, 0.3509, 0.9655], ["O", 0.1823, 0.2125, 0.669], ["O", 0.7243, 0.2554, 0.8136], ["O", 0.676, 0.3673, 0.6211], ["O", 0.4464, 0.911, 0.8291], ["Ge", 0.3343, 0.8232, 0.6338], ["Ge", 0.6775, 0.822, 0.9332], ["O", 0.481, 0.4442, 0.7106], ["O", 0.7712, 0.5558, 0.7313], ["O", 0.0309, 0.0072, 0.622], ["O", 0.2685, 0.3063, 0.8467], ["O", 0.1899, 0.3635, 0.7908], ["Ge", 0.5784, 0.6531, 0.6397], ["Dy", 0.336, 0.9703, 0.9391], ["Dy", 0.006, 0.8723, 0.8489], ["O", 0.9976, 0.9928, 0.9659], ["O", 0.921, 0.1296, 0.9083], ["O", 0.183, 0.8273, 0.6194], ["O", 0.1676, 0.6569, 0.8409], ["O", 0.3843, 0.0329, 0.7791], ["O", 0.7879, 0.4109, 0.8647], ["Ge", 0.8165, 0.4369, 0.9426], ["O", 0.6849, 0.6056, 0.6616], ["O", 0.6627, 0.8149, 0.6206], ["O", 0.5941, 0.9247, 0.7815], ["O", 0.2415, 0.9424, 0.863], ["Ge", 0.0315, 0.1818, 0.6887], ["Ge", 0.1092, 0.6695, 0.8054], ["Ge", 0.7908, 0.1418, 0.9309], ["O", 0.1478, 0.3285, 0.6192], ["O", 0.6588, 0.8201, 0.9689], ["O", 0.2264, 0.9971, 0.6673], ["O", 0.2922, 0.204, 0.8916]]}, "definitions": "The barrier for holes is the channel's valence edge less the insulator's, and that for electrons is the insulator's conduction edge less the channel's. By our own rule, the glass's valence edge passes over one filled level for every 20 anions, which in oxides usually puts it 0.2 to 0.7 eV under the highest, and with nitrogen can put it further. Its conduction edge passes over up to as many empty levels that are spread over fewer than ten atoms.", "run_times": ["r²SCAN and HSE06 on the channel's crystal in our DFT code (8 atoms): 8 s on 16 vCPUs (Intel Xeon).", "melt, quench and vibrations of the glass with PET-MAD, 6 runs (112 atoms): 1,043 to 1,981 s each on 4 vCPUs (AMD EPYC, Intel Xeon).", "r²SCAN relaxation of the glass in our DFT code, 6 runs (112 atoms): 235 to 755 s each on 16 vCPUs (Intel Xeon).", "levels of the glass in our DFT code, once with HSE06 and twice with dielectric-dependent PBE0, 6 runs (112 atoms): 383 to 974 s each on 16 vCPUs (AMD EPYC, Intel Xeon).", "melt and quench of the insulator on the channel with PET-MAD, 10 runs (286 atoms): 770 to 3,437 s each on 16 vCPUs (AMD EPYC, Intel Xeon).", "r²SCAN relaxation of the stack in our DFT code, 10 runs (382 atoms): 250 to 632 s each on 16 vCPUs (AMD EPYC, Intel Xeon)."]}